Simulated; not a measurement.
{"formula": "Mg3Hf2In3", "space_group": "Pmmm", "property": "optical response and colour of a metal", "method": {"name": "r²SCAN", "program": "dft", "known_error": "In our tests on 21 metals, its reflectance near 633 nm missed the measured one by 4 percentage points in the median, but by 19 to 28 in copper, TiN and AuAl₂, and in an earlier test by 38 in VN."}, "notes": ["The spectrum is that of independent particles, without local fields or spin–orbit coupling. The free electrons' damping isn't calculated, but taken as 0.1 eV. The transitions between bands are smeared by 0.1 eV, and their lifetimes, which would smooth peaks and dips, are left out.", "A reflectance is a flat surface's at normal incidence, and the colour is that of its mirror reflection in daylight. They and ε are means over polarisations. The film is free-standing and has that mean ε, and the sunlight is AM1.5G. The sphere is far smaller than the wavelength, and a value for a range is a mean over photon energy.", "The lowest plasmon is taken as the first energy at which ε₁ rises through zero with an ε₂ under 2, or under 5 if that zero is sharp. The strongest peak of energy loss can lie far higher. Over 8 eV ε₁ often grazes zero, so the plasmon can be many eV wide, and another zero could have counted. Its energy hasn't been tested against measurement."], "values": {"unscreened_plasma_energy_of_free_electrons_eV": 4.5, "least_unscreened_plasma_energy_over_polarisations_eV": 4.36, "polarisation_of_plasmon_and_onset": "none, as they are those of the mean ε", "lowest_plasmon_eV": 12.78, "interband_onset_eV": null, "reflectance_percent": {"450 nm": 52, "550 nm": 58, "633 nm": 56, "650 nm": 56}, "permittivity_at_633_nm": {"ε1": 2.9, "ε2": 25}, "interband_ε2": {"0.5 eV": 14, "0.75 eV": 16, "1 eV": 20, "1.25 eV": 25, "1.5 eV": 26, "2 eV": 25, "3 eV": 15, "5 eV": 11}, "colour_CIELAB": {"L*": 80, "a*": -2, "b*": 5, "C*": 5}, "sunlight_absorbed_by_an_opaque_piece_percent": 44, "daylight_through_a_10_nm_film_percent": 20, "width_of_hyperbolic_range_eV": 0.0, "absorption_of_a_small_sphere_in_water_um2_per_um3": {"400 to 700 nm": 14, "700 to 1350 nm": 4.6}, "mean_interband_ε2_from_800_to_2500_nm": 21}, "structure": {"cell": {"a": 4.392, "b": 4.45, "c": 8.616}, "sites": [["Mg", "1a", 0, 0, 0], ["Mg", "2s", 0.5, 0, 0.246], ["Hf", "2r", 0, 0.5, 0.2542], ["In", "1c", 0, 0, 0.5], ["In", "1f", 0.5, 0.5, 0], ["In", "1h", 0.5, 0.5, 0.5]], "relaxed_in": "r²SCAN", "starting_structure": "a calculated one from the Alexandria database"}, "ground_state": {"method": "r²SCAN", "program": "dft", "energy_above_hull_meV_per_atom": 5, "magnetic_order": "none"}, "notes_on_the_results": {"notes": ["The free electrons' plasma energy is 4.50 eV (4.5 along a, 4.6 along b and 4.4 along c). The mean ε₁ first rises through zero at 0.85 eV, but with an ε₂ of 20 that is too damped to count as a plasmon. The lowest zero that is sharp, or has little loss, is the plasmon at 12.78 eV.", "Up to 8 eV, the mean ε₂ of the transitions between bands has a local peak of 26 at 1.4 eV. It is already over 1 at 0.3 eV, the lowest energy that is looked at, so no onset is given. A clear window, in which it stays under 1 just above the plasmon, is looked for only where the plasmon lies under 5 eV.", "At 633 nm, by axis, ε is 1.8 + 29i along a, 9.6 + 26i along b and −2.6 + 21i along c. Depending on the polarisation, it reflects 58% along a, 54% along b and 57% along c, a contrast of 5 points by the unrounded values.", "The absorption of a small sphere of it in water has no strong, clear peak between 0.5 and 5 eV, but rises to 48 μm² per μm³ by 5 eV. The sphere's plasmon needs ε₁ near −3.5 and a small ε₂.", "From 1.35 eV to 2.24 eV, ε₁ is negative for one polarisation and positive for another. But to count as hyperbolic it has to be larger in size than ε₂ in both, and no such range is 0.05 eV wide. Within that stretch it comes nearest at 1.80 eV, where ε is 5.9 + 29i along a, 11 + 23i along b and −4.0 + 24i along c."]}, "run_times": {"this_property": ["r²SCAN single point with independent-particle optics (8 atoms, 392 k-points, 59 empty bands): 28 min on 4 vCPUs (AMD EPYC)."]}}